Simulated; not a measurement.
{"formula": "HfFe4B2", "space_group": "P4_2/mnm", "property": "plasma frequency and Fermi velocity", "method": {"name": "r²SCAN", "program": "The DFT code and BoltzTraP2 26.3.1", "known_error": "In our tests on 28 metals, its plasma frequencies missed the measured ones by 13% in the median and were mostly too high, most of all in the magnets Fe and FeSn, at 1.7 and 2.6 times the measured."}, "notes": ["BoltzTraP2 interpolated the bands from 868 irreducible k-points. The sums over the Fermi surface are at 300 K, without spin–orbit coupling. The plasma frequency is Drude's, unscreened. All electrons are taken to have one mean free path λ, which isn't calculated. Correlations that make electrons heavier are left out.", "These are the figures of the magnetic order that is given, and can change much with that order.", "The remaining notes are on the crystal's structure and ground state.", "r²SCAN puts the magnetic metals Cr, Fe and Co too low in energy beside many of their compounds, so one that has been made can seem unstable, most of all where that element is among its competing phases.", "r²SCAN can give a metal moments that are too large, or that the real one lacks, and can choose the wrong order."], "structure": {"cell": {"a": 7.002, "c": 3.095}, "sites": [["Hf", "2a", 0, 0, 0], ["Fe", "8i", 0.1717, 0.5833, 0], ["B", "4f", 0.289, 0.289, 0]], "relaxed_in": "r²SCAN", "starting_structure": "a calculated one from the Alexandria database"}, "values": {"plasma_frequency_eV": 3.74, "rms_fermi_velocity_1e5_m_per_s": 3.49, "resistivity_times_mean_free_path_1e-16_ohm_m2": 13.5, "lowest_plasma_frequency_eV": 3.64, "highest_plasma_frequency_eV": 3.93, "resistivity_times_mean_free_path_along_best_axis_1e-16_ohm_m2": 13.3, "resistivity_times_mean_free_path_along_worst_axis_1e-16_ohm_m2": 13.5, "spin_polarisation_of_current_percent": 43}, "ground_state": {"method": "r²SCAN", "program": "dft", "energy_above_hull_meV_per_atom": 152, "magnetic_order": "ferromagnetic"}, "notes_on_the_results": {"notes": ["The plasma frequency is 3.64 eV in the ab plane and 3.93 along c, with a root mean square of 3.74.", "The resistivity times λ is 13.5 × 10⁻¹⁶ Ω m² in the ab plane and 13.3 along c, with a harmonic mean of 13.5.", "The mean plasma frequency is 3.16 eV for the majority spin and 1.99 eV for the minority spin, which add in squares. In these sums the two spins have 0.28 and 0.20 states per eV and atom, with root-mean-square velocities of 3.87 and 2.87 × 10⁵ m/s. With one relaxation time, the current's spin polarisation is 43%, in favour of the majority spin."]}, "run_times": {"this_property": ["r²SCAN single point with band energies, 9 runs (14 atoms, 576 k-points, spin-polarised): from 22 s (bands at 66 k-points) to 42 s (bands at 320 k-points) on 16 vCPUs (AMD EPYC), summing to 5.2 min.", "BoltzTraP2, band interpolation and Boltzmann transport, 4 runs (14 atoms, 18 bands): from 6 s (66 irreducible k-points) to 12 s (868 irreducible k-points) on 4 vCPUs (Intel Xeon), summing to 35 s.", "Together these used 86 vCPU-minutes."]}}